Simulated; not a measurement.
{"formula": "Y2MnIr2", "space_group": "Immm", "property": "relaxed structure and formation energy", "method": {"name": "r²SCAN", "program": "dft", "known_error": "On magnetic metals in our tests, it missed measured formation enthalpies by 0.08 eV per atom and volumes by 2% on average. Its competing phases and elements may have used any of our builds. Put on one zero, their energies agreed within 0.13 meV per atom in nine of ten, but about one magnetic run in fifty ended in another state."}, "notes": ["A learned potential took the relaxation's first steps, and DFT finished it. No distortion of lower symmetry was looked for, except any that an order of spins or orbitals brings, so the crystal may be unstable against one.", "The values with spin–orbit coupling rest on a further run, with no atom moved and the spins started along c. All the others leave it out.", "The hull is built from a list of measured and predicted phases of these elements, in the same method. Most of those were relaxed by a learned potential and then loosely by DFT, which in a few left the potential's cell as it was.", "In our tests the cohesive energies of 22 transition metals missed by 0.4 eV per atom on average, and a compound carries its elements' errors in proportion.", "The states at the Fermi level are averaged over about 0.1 eV.", "The formation energy is relative to hcp Y (ferromagnetic in r²SCAN, unlike the real metal; the moments lower that metal by about 40 meV per Y atom), antiferromagnetic δ-Mn (lower in r²SCAN than its usual form) and fcc Ir.", "Our list of phases has no other structure of this formula, so none was compared.", "r²SCAN can give a metal moments that are too large, or that the real one lacks, and can choose the wrong order."], "caution": "Some of these results are doubtful; see the notes after them.", "structure": {"cell": {"a": 4.217, "b": 5.73, "c": 8.397}, "sites": [["Y", "4i", 0, 0, 0.2948], ["Mn", "2b", 0, 0.5, 0.5], ["Ir", "4g", 0, 0.2702, 0]], "relaxed_in": "r²SCAN", "before_relaxation": {"source": "a calculated one from the Alexandria database", "space_group": "Immm", "cell": {"a": 4.193, "b": 5.705, "c": 8.509}, "sites": [["Y", "4i", 0, 0, 0.2971], ["Mn", "2b", 0, 0.5, 0.5], ["Ir", "4g", 0, 0.2641, 0]]}}, "values": {"formation_energy_eV_per_atom": -0.789, "energy_above_hull_meV_per_atom": 0, "cohesive_energy_eV_per_atom": 5.93, "band_gap_eV": 0.0, "states_at_fermi_level_per_eV_per_atom": 0.64, "unenhanced_sommerfeld_coefficient_mJ_per_K2_per_mol_of_atoms": 1.51, "density_g_per_cm3": 10.1, "volume_Å3_per_atom": 20.29, "magnetic_order": "antiferromagnetic", "kind_of_order_is_decided_in_this_method": true, "net_moment_μB_per_formula_unit": 0.0, "formation_energy_with_spin_orbit_eV_per_atom": -0.783, "band_gap_with_spin_orbit_eV": 0.0, "states_at_fermi_level_with_spin_orbit_per_eV_per_atom": 0.59, "dimensions_of_bonding": 3, "is_polar": false, "nearest_neighbours_Å": {"Mn–Ir": 2.62, "Y–Ir": 2.92}, "neighbours": {"Y": "6 Ir (2 at 2.92 and 4 at 3.02 Å), 4 Mn (2 at 3.25 and 2 at 3.34 Å) and 5 Y (1 at 3.45 and 4 at 3.64 Å)", "Mn": "4 Ir at 2.62 Å and 8 Y (4 at 3.25 and 4 at 3.34 Å) [distorted icosahedron]", "Ir": "2 Mn at 2.62 Å, 2 Ir at 2.63 and 3.10 Å and 6 Y (2 at 2.92 and 4 at 3.02 Å)"}, "lowest_mixture_of_other_formulas": [{"formula": "Y5Ir3", "space_group": "P4/ncc", "share_of_atoms": 0.436, "formation_energy_eV_per_atom": -0.832, "structure_is_from": "the Materials Project"}, {"formula": "Y2MnIr3", "space_group": "R-3m", "share_of_atoms": 0.382, "formation_energy_eV_per_atom": -0.827, "structure_is_by_analogy": true}, {"formula": "Mn3Ir", "space_group": "Pm-3m", "share_of_atoms": 0.182, "formation_energy_eV_per_atom": -0.363, "structure_is_by_analogy": true}], "energy_above_that_mixture_meV_per_atom": -44}, "notes_on_the_results": {"notes": ["The relaxed crystal is itself among the listed phases, one from Alexandria.", "A non-collinear magnetic order, of which none was calculated, is likely to be lower.", "In its magnetic order, a distortion strains the crystal by up to 0.5% and shifts atoms by up to 0.02 Å, which is averaged out in the structure that is given."]}, "run_times": {"relaxation_and_ground_state": ["The learned potential PET-OMat, first guess at the structure, which DFT may not use (5 atoms): 12 s on 4 vCPUs (AMD EPYC).", "r²SCAN single point, 4 runs (5 atoms, spin-polarised): from 8 s (96 k-points) to 28 s (864 k-points) on 4 vCPUs (AMD EPYC), summing to 63 s.", "r²SCAN single point, 6 runs (10 atoms, spin-polarised): from 10 s (270 k-points, light settings) to 23 s (432 k-points) on 16 vCPUs (AMD EPYC), summing to 80 s.", "r²SCAN relaxation, 2 runs (spin-polarised): 13 s (5 atoms, 576 k-points, 7 steps) and 27 s (10 atoms, 245 k-points, 6 steps) on 16 vCPUs (AMD EPYC).", "r²SCAN single point with band energies (10 atoms, 432 k-points, bands at 294 k-points, spin-polarised): 36 s on 16 vCPUs (AMD EPYC).", "r²SCAN single point with density of states (10 atoms, 96 k-points, 768-point k-mesh for the density of states, spin-polarised): 22 s on 16 vCPUs (AMD EPYC).", "r²SCAN+SOC single point with density of states (10 atoms, 96 k-points, 768-point k-mesh for the density of states): 47 s on 16 vCPUs (AMD EPYC).", "Together these used 65 vCPU-minutes."]}}